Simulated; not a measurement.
{"formula": "NaNpO4", "space_group": "Cmmm", "property": "band gap", "method": {"name": "HSE06, without phonons or spin–orbit coupling, but for the values that name the coupling", "program": "dft", "known_error": "In our three tests on gaps that end in an empty f level, HSE06 without spin–orbit coupling lay 0 to 1.1 eV above the measured optical gap."}, "notes": ["The change that spin–orbit coupling makes to the gap is from HSE06 made self-consistent with it."], "structure": {"cell": {"a": 6.868, "b": 7.188, "c": 3.461}, "sites": [["Na", "2a", 0, 0, 0], ["Np", "2c", 0.5, 0, 0.5], ["O", "4h", 0.2353, 0, 0.5], ["O", "4i", 0, 0.3272, 0]], "relaxed_in": "r²SCAN", "starting_structure": "a calculated one from the Alexandria database"}, "values": {"band_gap_eV": 2.79, "gap_type": "direct", "valence_top_at": "Γ", "conduction_bottom_at": "Γ", "least_direct_gap_eV": 2.79, "band_gap_with_spin_orbit_eV": 2.46, "gap_type_with_spin_orbit": "indirect", "least_direct_gap_with_spin_orbit_eV": 2.53}, "ground_state": {"method": "r²SCAN", "program": "dft", "energy_above_hull_meV_per_atom": 68, "band_gap_eV": 1.28, "band_gap_with_spin_orbit_eV": 0.94, "magnetic_order": "none"}, "run_times": {"this_property": ["HSE06 single point with band energies, 2 runs (6 atoms): 12 s (54 k-points, bands at 1 k-point) and 22 s (216 k-points, bands at 2 k-points) on 16 vCPUs (AMD EPYC).", "HSE06+SOC single point with band energies (6 atoms, 54 k-points, bands at 1 k-point): 49 s on 16 vCPUs (AMD EPYC).", "Together these used 22 vCPU-minutes."]}}